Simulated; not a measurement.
{"formula": "Tl2BiSbTe4", "space_group": "P2/m", "property": "relaxed structure and formation energy", "method": {"name": "r²SCAN+rVV10", "program": "dft", "known_error": "On compounds with a large volume per atom in our tests, it missed measured formation enthalpies by 0.06 eV per atom and volumes by 1.7% on average. Its competing phases and elements may have used any of our builds. Put on one zero, their energies agreed within 0.13 meV per atom in nine of ten, but about one magnetic run in fifty ended in another state."}, "notes": ["A learned potential took the relaxation's first steps, and DFT finished it. No distortion of lower symmetry was looked for, except any that an order of spins or orbitals brings, so the crystal may be unstable against one.", "The hull is built from a list of measured and predicted phases of these elements, in the same method. Most of those were relaxed by a learned potential and then loosely by DFT, which in a few left the potential's cell as it was.", "Without spin–orbit coupling, which lowers free atoms of Tl, Pb, Bi and Po, the cohesive energy is too high.", "A label such as Tl1 counts that element's sites, in the structure's order.", "Our list of phases has no other structure of this formula, so none was compared.", "The relaxed crystal is itself among the listed phases, one from the Materials Project.", "Without spin–orbit coupling, the gap in r²SCAN+rVV10 of a compound of Pb, Bi or Po can be far wider than the real one, as it is in PbTe and Bi₂Te₃.", "With spin–orbit coupling a gap in r²SCAN+rVV10 is usually too narrow, so it needn't be nearer the real one than the gap without."], "caution": "Some of these results are doubtful; see the notes after them.", "values": {"formation_energy_eV_per_atom": -0.293, "energy_above_hull_meV_per_atom": 2, "cohesive_energy_eV_per_atom": 2.8, "band_gap_eV": 0.34, "gap_is_direct": true, "least_direct_gap_eV": 0.34, "density_g_per_cm3": 7.63, "volume_Å3_per_atom": 34.01, "magnetic_order": "none", "formation_energy_with_spin_orbit_eV_per_atom": -0.237, "band_gap_with_spin_orbit_eV": 0.0, "states_at_fermi_level_with_spin_orbit_per_eV_per_atom": null, "dimensions_of_bonding": 3, "is_polar": false, "nearest_neighbours_Å": {"Sb–Te": 3.1, "Bi–Te": 3.14, "Tl–Te": 3.35}, "neighbours": {"Tl1": "6 Te (2 at 3.39 and 4 at 3.40 Å) [TlTe₆ octahedron, angles 83 to 97°]", "Tl2": "6 Te at 3.35 Å [TlTe₆ octahedron, angles 82 to 98°]", "Bi": "6 Te at 3.14 Å [BiTe₆ octahedron]", "Sb": "6 Te at 3.10 Å [SbTe₆ octahedron]", "Te1": "1 Sb at 3.10 Å, 2 Bi at 3.14 Å and 3 Tl (2 at 3.35 and 1 at 3.39 Å)", "Te2": "2 Sb at 3.10 Å, 1 Bi at 3.14 Å and 3 Tl (1 at 3.35 and 2 at 3.40 Å)"}, "lowest_mixture_of_other_formulas": [{"formula": "TlBiTe2", "space_group": "R-3m", "share_of_atoms": 0.5, "formation_energy_eV_per_atom": -0.345, "structure_is_from": "the Materials Project"}, {"formula": "TlSbTe2", "space_group": "R-3m", "share_of_atoms": 0.5, "formation_energy_eV_per_atom": -0.243, "structure_is_from": "the Materials Project"}], "energy_above_that_mixture_meV_per_atom": 2}, "structure": {"cell": {"a": 7.76, "b": 4.48, "c": 8.24, "beta": 108.25}, "sites": [["Tl", "1a", 0, 0, 0], ["Tl", "1e", 0.5, 0.5, 0], ["Bi", "1f", 0, 0.5, 0.5], ["Sb", "1g", 0.5, 0, 0.5], ["Te", "2m", 0.2461, 0, 0.7246], ["Te", "2n", 0.2642, 0.5, 0.2782]], "relaxed_in": "r²SCAN+rVV10", "before_relaxation": {"source": "a calculated one from the Materials Project", "space_group": "P2/m", "cell": {"a": 7.872, "b": 4.543, "c": 8.437, "beta": 108.28}, "sites": [["Tl", "1a", 0, 0, 0], ["Tl", "1e", 0.5, 0.5, 0], ["Bi", "1f", 0, 0.5, 0.5], ["Sb", "1g", 0.5, 0, 0.5], ["Te", "2m", 0.2449, 0, 0.7186], ["Te", "2n", 0.266, 0.5, 0.284]]}}, "notes_on_the_results": {"notes": ["The values with spin–orbit coupling rest on a further run, with no atom moved. All the others leave it out. In our tests on four compounds of Pb, formation energies lay 0.12 eV per atom below measured enthalpies on average without the coupling, and 0.03 below with it. Its states at the Fermi level have no value with spin–orbit coupling, since the mesh of k-points doesn't resolve so few.", "With a gap as narrow as this crystal's, r²SCAN+rVV10 can put the wrong valley lowest, as it does in Ge.", "Through its 6 Te, Tl1 shares edges with 6 Tl, 4 Bi and 2 Sb, and corners with 6 Sb. Through its 6 Te, Tl2 shares edges with 6 Tl, 2 Bi and 4 Sb, and corners with 6 Bi. Through its 6 Te, Bi shares edges with 6 Tl, 2 Bi and 4 Sb, and corners with 6 Tl. Through its 6 Te, Sb shares edges with 6 Tl, 4 Bi and 2 Sb, and corners with 6 Tl.", "The formation energy is relative to hcp Tl, rhombohedral Bi, rhombohedral Sb and trigonal Te.", "No moments survive from a start with parallel spins.", "The band gap is direct, at Γ.", "With spin–orbit coupling any gap is at most 0.03 eV."]}, "run_times": {"relaxation_and_ground_state": ["The learned potential PET-MAD, first guess at the structure, which DFT may not use (8 atoms): 11 s on 4 vCPUs (Intel Xeon).", "r²SCAN+rVV10 single point, 4 runs (8 atoms): from 6 s (50 k-points) to 10 s (50 k-points, light settings) on 4 vCPUs, summing to 32 s.", "r²SCAN+rVV10 relaxation (8 atoms, 72 k-points, 7 steps): 13 s on 16 vCPUs (AMD EPYC).", "r²SCAN+rVV10 relaxation (8 atoms, 140 k-points, 4 steps): 21 s on 4 vCPUs (Intel Xeon 6975P-C).", "r²SCAN+rVV10 single point with band energies, 3 runs (8 atoms, 96 k-points): from 9 s (bands at 5 k-points) to 16 s (bands at 157 k-points) on 4 vCPUs, summing to 37 s.", "r²SCAN+rVV10+SOC single point with band energies, 2 runs (8 atoms, 50 k-points): 27 s (bands at 12 k-points) and 3.5 min (with a search for the band edges over many further k-points) on 4 vCPUs (Intel Xeon).", "r²SCAN+rVV10+SOC single point with density of states (8 atoms, 72 k-points, 576-point k-mesh for the density of states): 2.7 min on 16 vCPUs (AMD EPYC).", "Together these used 69 vCPU-minutes."]}}